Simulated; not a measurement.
{"formula": "AuCl", "space_group": "I4_1/amd", "property": "band gap", "method": {"name": "HSE06, without phonons or spin–orbit coupling, but for the values that name the coupling", "program": "dft", "known_error": "In our tests on 150 semiconductors to which it gave 1 to 4 eV, HSE06 missed the measured gap by 0.3 eV on average, and was up to about 1 eV too narrow in ionic ones."}, "notes": ["The change that spin–orbit coupling makes to the gap is from HSE06 made self-consistent with it.", "In our tests on 16 gaps under 4 eV, HSE06 with the coupling was 0.2 eV narrower than measured on average, and it can be 1 eV narrower in an ionic crystal."], "structure": {"origin_choice": 2, "cell": {"a": 6.723, "c": 8.588}, "sites": [["Au", "8c", 0, 0, 0], ["Cl", "8e", 0, 0.25, 0.1844]], "relaxed_in": "r²SCAN+rVV10", "starting_structure": "a calculated one from the Materials Project"}, "values": {"band_gap_eV": 2.14, "gap_type": "direct", "valence_top_at": "Γ", "conduction_bottom_at": "Γ", "least_direct_gap_eV": 2.14, "band_gap_with_spin_orbit_eV": 1.78, "least_direct_gap_with_spin_orbit_eV": 1.78}, "ground_state": {"method": "r²SCAN+rVV10", "program": "dft", "energy_above_hull_meV_per_atom": 9, "band_gap_eV": 1.74, "band_gap_with_spin_orbit_eV": 1.38, "magnetic_order": "none"}, "run_times": {"this_property": ["HSE06 single point with band energies (8 atoms, 75 k-points, bands at 2 k-points): 20 s on 16 vCPUs (AMD EPYC).", "HSE06 single point (8 atoms, 3×3×3 k-mesh): 7 s on 16 vCPUs (AMD EPYC).", "HSE06+SOC single point (8 atoms, 3×3×3 k-mesh): 31 s on 16 vCPUs (AMD EPYC).", "Together these used 15 vCPU-minutes."]}}